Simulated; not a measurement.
{"formula": "Sr4RhAg2", "space_group": "C2/m", "property": "Bader charges", "method": {"name": "r²SCAN, with Bader's analysis of the density", "program": "our DFT code", "known_error": "In our tests on over 100 crystals, our DFT code's and VASP's mean charges of an element differed by 0.01 e in the median, and by about 0.3 e at most, in perchlorates, where our DFT code's match a calculation with all the electrons."}, "notes": ["Sites are numbered by element in the order of the structure's list, and are given only where an element's atoms differ by 0.05 e or more.", "A Bader charge is not an oxidation state: in a salt it's usually smaller, and in an alloy it also counts how the atoms share the space.", "Our own script averages the atoms' charges, and gives any maximum of the density on a bond between two like atoms of a non-metal or metalloid to those atoms.", "Electrons between the atoms, as in an electride, count as an atom's unless the density has a maximum there."], "structure": {"cell": {"a": 15.913, "b": 4.636, "c": 6.579, "beta": 103.71}, "sites": [["Sr", "4i", 0.1485, 0, 0.8118], ["Sr", "4i", 0.4195, 0, 0.7364], ["Rh", "2a", 0, 0, 0], ["Ag", "4i", 0.2341, 0, 0.3654]], "relaxed_in": "r²SCAN", "starting_structure": "a calculated one from the Alexandria database"}, "values": {"mean_charges_e": {"Sr": 1.17, "Rh": -2.31, "Ag": -1.17}, "charges_of_unlike_sites_e": {"Sr1": 1.21, "Sr2": 1.12}, "mean_basin_volumes_Å3": {"Sr": 26.3, "Rh": 51.1, "Ag": 39.8}}, "ground_state": {"method": "r²SCAN", "program": "our DFT code", "energy_above_hull_meV_per_atom": 46, "magnetic_order": "none"}, "run_times": {"this_property": ["Our DFT code, r²SCAN single point with Bader charges (7 atoms, 392 k-points): 13 s on 16 vCPUs (AMD EPYC)."]}}